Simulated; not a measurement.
{"material": "amorphous SiO₂/largely crystalline HfO₂ with an oxide layer of 50% Ga and 50% Y", "family": "dipole layers between amorphous silica and largely crystalline hafnia", "design": {"dopant": "Ga", "codopant": "Y", "share": 50}, "added_cations_1e14_per_cm2": {"Ga": 3.63, "Y": 3.63}, "method": "Learned potentials made this structure. NEP89 quenched the two films, and PET-MAD relaxed them, and then, with every mass set to 25 u, melted the middle of the stack at 5000 K, held it at 3200 K for 4.5 ps, cooled it to 1400 K in 9 ps and then to 100 K, and relaxed it. r²SCAN at 500 eV (PAW, Γ point, dipole correction) then relaxed it for up to 12 steps, towards 0.12 eV/Å. Atoms tagged 0 stayed where the potentials put them, and those tagged 2 moved as one body. The undoped stacks' and crystalline oxides' values were calculated beforehand in the DFT code, with the same PAW files. A threshold shift is the vacuum step of a blank, which is the same stack with a layer of HfO₂, less this stack's.", "check_against_measurements": "This method missed its check: for six elements, differences between mean shifts were 0.32 V off, where 0.25 was allowed and predicting no change gives 0.44. That supports a large change's direction, and not its size. The other quantities are unchecked. No measured shift was compared for Ga. Measured with Y alone, in other stacks: −0.14 V for 0.1 nm of its oxide, and −0.22 V for 0.7 nm (Zheng et al., IEEE Transactions on Electron Devices, 2022).", "limits": "There is no silicon channel, gate metal or fixed charge, and the layer was put at the interface by hand. The potentials have no explicit long-range electrostatics. PET-MAD's energies favour large dipoles more than r²SCAN's do, so it probably exaggerates differences between layers. The slab's free faces can set its gap. The melt's height is fixed by an assumed volume for each oxide, which the added thickness mostly repeats.", "note": "This is one small glass. Its step scatters from glass to glass by 0.6 to 1.2 V, depending on the layer, so only the mean of many is a prediction. A state's shares are as the DFT code divides it among the atoms, and another division would give other shares.", "zero_of_the_shifts": "The blank only adds HfO₂ to HfO₂, which should shift nothing, yet its vacuum step lies 0.26 ± 0.05 V from that of the stack with no layer, for an unknown cause. So the zero of these shifts is unsure by about that much, and those from the blank were mostly more negative than the measured ones. This layer's mean shift is negative from the blank and positive from the stack with no layer, so the calculation doesn't show which way it moves a threshold.", "threshold_shift_of_all_cells_V": {"mean": -0.249, "standard_error": 0.071, "cells": 126, "mean_from_the_stack_with_no_layer": 0.009}, "r2SCAN": {"vacuum_step_hafnia_less_silica_eV": -1.174, "slab_gap_eV": 4.199, "highest_filled_state_shares": {"O": 0.95, "Si": 0.0, "Hf": 0.05, "Y": 0.0, "Ga": 0.0}, "lowest_empty_state_shares": {"O": 0.6, "Si": 0.05, "Hf": 0.08, "Y": 0.09, "Ga": 0.17}, "threshold_shift_V": -0.449, "largest_force_left_eV_per_angstrom": 0.068, "dopants": {"Ga": {"effective_coordination_number": 3.97, "oxygen_bond_angstrom": 1.88, "share_of_its_oxygens_on_Si": 0.47, "share_of_its_oxygens_on_Hf": 0.6}, "Y": {"effective_coordination_number": 4.68, "oxygen_bond_angstrom": 2.239, "share_of_its_oxygens_on_Si": 0.5, "share_of_its_oxygens_on_Hf": 0.5}}, "Si_O_Si_bridges": 41, "oxygens_on_one_Si": 14, "O_O_bonds": 0}, "structure_from_the_learned_potentials": {"cell_angstrom": [10.5, 10.5, 29.0], "elements": "O Si O Si O O O Si Si Si Si O O O O O O O Si O O O O O O O O Si Si O O O Si Si Si Si O O O O O Si O Si Si O O Si O O O Si Si Si O O Si O O O O O O O O O O Si Si O O Si O O O O Hf O Hf O Hf O O O O O O O Hf O O O O Hf O Hf Hf Hf Hf Hf O O O O O O O O Hf Hf O O O O O O O O Hf Hf O O Hf O Hf O O Hf O Hf O Hf O O Hf O Hf O Hf Hf O Hf O O Y Ga O O O O Ga O O Y O O Ga O Ga Y O Y O O", "tags": "11100011011101111000110011011101001011001111000111100000000100000100000112211211111112122112122122112222121111211122211212222222211211212212112211111111111111111111", "positions_angstrom": [[8.796, 5.776, 13.034], [3.732, 1.268, 12.254], [6.592, 2.56, 10.098], [8.991, 2.382, 6.491], [5.299, 9.043, 7.39], [9.316, 6.219, 5.405], [6.31, 2.67, 16.044], [8.586, 0.61, 11.785], [4.609, 7.704, 7.973], [2.935, 5.867, 15.02], [6.504, 2.723, 11.715], [1.777, 10.192, 10.279], [9.418, 9.768, 7.753], [1.392, 2.473, 15.532], [7.515, 5.691, 10.448], [3.731, 7.018, 11.958], [4.085, 5.252, 9.871], [3.86, 3.095, 8.278], [1.38, 1.75, 6.85], [6.755, 5.609, 5.398], [6.676, 4.183, 12.307], [4.331, 7.751, 9.556], [10.026, 8.776, 5.404], [5.055, 3.831, 6.139], [8.084, 10.026, 12.868], [7.799, 1.936, 12.379], [8.08, 2.36, 7.845], [3.47, 6.675, 10.453], [0.813, 5.231, 10.264], [1.827, 6.562, 10.218], [10.437, 7.407, 7.603], [8.471, 0.796, 10.174], [5.292, 5.45, 6.071], [2.692, 6.386, 6.422], [2.642, 0.854, 9.549], [8.342, 5.941, 9.031], [6.379, 6.59, 12.918], [9.898, 5.573, 9.53], [0.071, 2.704, 6.764], [8.96, 0.892, 5.787], [1.744, 4.082, 9.572], [2.353, 1.357, 14.866], [0.511, 4.61, 11.714], [0.541, 9.639, 11.122], [9.948, 10.167, 6.254], [8.339, 5.241, 7.59], [8.464, 3.611, 5.572], [7.476, 1.551, 9.134], [10.22, 0.395, 11.871], [0.934, 8.834, 12.474], [5.21, 2.048, 12.469], [4.161, 2.634, 6.756], [5.199, 0.071, 7.905], [8.218, 5.172, 5.971], [0.951, 0.298, 6.252], [2.693, 2.35, 6.085], [10.4, 7.28, 5.972], [2.547, 5.174, 7.515], [3.906, 0.121, 8.884], [10.158, 8.773, 10.078], [8.208, 7.57, 8.872], [5.4, 6.366, 7.438], [3.919, 6.022, 5.388], [6.625, 0.3, 8.613], [1.715, 1.569, 8.414], [3.232, 1.741, 10.774], [4.995, 1.237, 6.779], [9.597, 8.398, 8.602], [3.162, 4.442, 8.843], [3.12, 7.67, 7.316], [1.366, 6.71, 5.57], [7.42, 5.633, 12.115], [8.707, 3.347, 17.45], [1.918, 9.736, 23.608], [1.919, 6.238, 23.612], [6.096, 4.529, 18.152], [4.402, 4.432, 19.431], [1.916, 2.736, 23.608], [6.409, 9.76, 17.821], [0.262, 6.221, 19.912], [4.126, 1.187, 19.509], [3.092, 6.008, 19.381], [3.049, 2.946, 20.021], [5.55, 6.27, 19.934], [2.323, 6.051, 16.468], [4.323, 4.488, 21.599], [5.347, 1.053, 17.937], [9.573, 4.494, 21.597], [3.069, 7.987, 23.184], [5.106, 9.742, 19.83], [10.369, 9.782, 19.804], [9.576, 7.986, 21.599], [6.68, 9.923, 15.928], [3.066, 0.986, 23.181], [6.844, 0.989, 21.795], [1.517, 6.398, 18.201], [0.483, 9.736, 22.079], [5.734, 6.238, 22.083], [4.219, 7.846, 19.47], [6.921, 6.4, 18.146], [9.57, 0.993, 21.596], [1.598, 4.488, 21.794], [9.609, 9.74, 23.547], [9.607, 2.741, 23.548], [2.416, 1.0, 18.482], [9.611, 6.238, 23.554], [9.597, 7.869, 15.05], [1.758, 5.906, 13.917], [9.458, 7.84, 19.462], [9.45, 4.453, 19.262], [6.848, 4.489, 21.793], [8.228, 2.871, 19.775], [7.784, 0.656, 18.485], [9.052, 1.212, 15.003], [4.319, 0.988, 21.598], [7.17, 6.238, 23.611], [4.36, 9.739, 23.556], [0.286, 2.716, 19.915], [8.772, 6.172, 15.412], [8.315, 0.988, 23.18], [2.599, 8.383, 18.497], [4.36, 6.236, 23.552], [8.319, 7.987, 23.182], [1.603, 7.987, 21.792], [3.066, 4.486, 23.182], [7.167, 2.74, 23.609], [6.85, 7.986, 21.794], [5.73, 2.739, 22.082], [7.169, 9.737, 23.609], [9.464, 1.17, 19.455], [3.95, 7.172, 14.726], [5.731, 9.737, 22.083], [9.907, 4.463, 14.969], [8.216, 6.076, 19.725], [0.48, 2.738, 22.079], [0.177, 7.921, 17.866], [8.317, 4.488, 23.182], [1.594, 0.987, 21.792], [9.97, 2.587, 16.084], [0.482, 6.239, 22.083], [5.572, 2.679, 19.914], [6.87, 2.579, 18.154], [4.325, 7.994, 21.601], [4.357, 2.738, 23.551], [6.822, 1.011, 14.599], [4.489, 3.136, 16.095], [8.853, 5.947, 17.377], [6.787, 6.266, 15.814], [4.198, 4.734, 14.961], [3.87, 1.524, 15.424], [1.812, 2.865, 18.633], [3.626, 3.537, 17.679], [10.41, 1.205, 17.624], [9.973, 9.715, 14.109], [7.802, 8.388, 18.515], [2.515, 1.688, 13.26], [0.154, 5.104, 13.361], [1.642, 10.355, 15.151], [5.534, 6.214, 14.476], [1.249, 9.883, 17.605], [5.412, 7.87, 17.849], [3.013, 8.498, 13.185], [0.768, 4.369, 18.078], [4.051, 10.229, 12.543]]}, "structure_after_r2SCAN": {"cell_angstrom": [10.5, 10.5, 29.0], "elements": "O Si O Si O O O Si Si Si Si O O O O O O O Si O O O O O O O O Si Si O O O Si Si Si Si O O O O O Si O Si Si O O Si O O O Si Si Si O O Si O O O O O O O O O O Si Si O O Si O O O O Hf O Hf O Hf O O O O O O O Hf O O O O Hf O Hf Hf Hf Hf Hf O O O O O O O O Hf Hf O O O O O O O O Hf Hf O O Hf O Hf O O Hf O Hf O Hf O O Hf O Hf O Hf Hf O Hf O O Y Ga O O O O Ga O O Y O O Ga O Ga Y O Y O O", "tags": "11100011011101111000110011011101001011001111000111100000000100000100000112211211111112122112122122112222121111211122211212222222211211212212112211111111111111111111", "positions_angstrom": [[8.803, 5.804, 12.894], [3.793, 1.31, 12.164], [6.585, 2.595, 10.05], [8.991, 2.382, 6.491], [5.299, 9.043, 7.39], [9.316, 6.219, 5.405], [6.362, 2.731, 15.767], [8.619, 0.691, 11.703], [4.609, 7.704, 7.973], [2.974, 5.872, 14.779], [6.533, 2.796, 11.658], [1.82, 10.228, 10.302], [9.418, 9.768, 7.753], [1.465, 2.504, 15.368], [7.466, 5.656, 10.376], [3.714, 7.087, 11.942], [4.066, 5.24, 9.899], [3.86, 3.095, 8.278], [1.38, 1.75, 6.85], [6.755, 5.609, 5.398], [6.643, 4.249, 12.282], [4.323, 7.736, 9.547], [10.026, 8.776, 5.404], [5.055, 3.831, 6.139], [8.057, 10.094, 12.733], [7.862, 2.04, 12.282], [8.08, 2.36, 7.845], [3.455, 6.677, 10.455], [0.807, 5.196, 10.218], [1.815, 6.527, 10.218], [10.437, 7.407, 7.603], [8.517, 0.852, 10.102], [5.292, 5.45, 6.071], [2.692, 6.386, 6.422], [2.661, 0.882, 9.535], [8.342, 5.941, 9.031], [6.4, 6.707, 12.763], [9.891, 5.586, 9.525], [0.071, 2.704, 6.764], [8.96, 0.892, 5.787], [1.731, 4.057, 9.517], [2.404, 1.381, 14.7], [0.48, 4.498, 11.624], [0.553, 9.676, 11.091], [9.948, 10.167, 6.254], [8.339, 5.241, 7.59], [8.464, 3.611, 5.572], [7.463, 1.567, 9.109], [10.242, 0.449, 11.82], [0.923, 8.865, 12.436], [5.268, 2.082, 12.421], [4.161, 2.634, 6.756], [5.199, 0.071, 7.905], [8.218, 5.172, 5.971], [0.951, 0.298, 6.252], [2.693, 2.35, 6.085], [10.4, 7.28, 5.972], [2.547, 5.174, 7.515], [3.906, 0.121, 8.884], [10.176, 8.796, 10.06], [8.208, 7.57, 8.872], [5.4, 6.366, 7.438], [3.919, 6.022, 5.388], [6.625, 0.3, 8.613], [1.715, 1.569, 8.414], [3.313, 1.805, 10.692], [4.995, 1.237, 6.779], [9.597, 8.398, 8.602], [3.162, 4.442, 8.843], [3.12, 7.67, 7.316], [1.366, 6.71, 5.57], [7.407, 5.68, 12.028], [8.746, 3.376, 17.177], [1.996, 9.766, 23.294], [1.997, 6.269, 23.299], [6.142, 4.556, 17.864], [4.453, 4.46, 19.135], [1.994, 2.766, 23.295], [6.465, 9.783, 17.544], [0.322, 6.252, 19.613], [4.194, 1.218, 19.203], [3.16, 6.04, 19.089], [3.112, 2.978, 19.729], [5.611, 6.311, 19.631], [2.35, 5.974, 16.221], [4.401, 4.519, 21.285], [5.404, 1.081, 17.624], [9.651, 4.524, 21.284], [3.147, 8.017, 22.87], [5.177, 9.774, 19.515], [10.435, 9.806, 19.492], [9.654, 8.016, 21.286], [6.72, 9.904, 15.646], [3.143, 1.017, 22.867], [6.922, 1.019, 21.482], [1.575, 6.429, 17.93], [0.561, 9.767, 21.765], [5.812, 6.268, 21.769], [4.275, 7.876, 19.17], [6.956, 6.433, 17.897], [9.648, 1.023, 21.282], [1.676, 4.519, 21.48], [9.687, 9.771, 23.233], [9.685, 2.771, 23.235], [2.48, 1.02, 18.199], [9.689, 6.268, 23.241], [9.632, 7.874, 14.872], [1.791, 5.932, 13.692], [9.508, 7.858, 19.159], [9.498, 4.489, 18.976], [6.926, 4.52, 21.479], [8.284, 2.896, 19.49], [7.846, 0.684, 18.17], [9.069, 1.254, 14.798], [4.397, 1.018, 21.285], [7.248, 6.268, 23.298], [4.438, 9.769, 23.243], [0.352, 2.729, 19.613], [8.799, 6.185, 15.21], [8.393, 1.019, 22.867], [2.66, 8.389, 18.187], [4.438, 6.266, 23.238], [8.397, 8.018, 22.869], [1.681, 8.018, 21.479], [3.144, 4.516, 22.869], [7.245, 2.77, 23.296], [6.928, 8.017, 21.481], [5.808, 2.77, 21.769], [7.247, 9.767, 23.296], [9.507, 1.201, 19.169], [3.955, 7.224, 14.61], [5.809, 9.767, 21.77], [9.948, 4.486, 14.799], [8.264, 6.112, 19.473], [0.558, 2.769, 21.766], [0.233, 7.939, 17.569], [8.395, 4.519, 22.868], [1.672, 1.018, 21.478], [10.016, 2.612, 15.855], [0.56, 6.269, 21.769], [5.634, 2.703, 19.607], [6.92, 2.608, 17.87], [4.403, 8.024, 21.288], [4.435, 2.768, 23.237], [6.798, 1.031, 14.376], [4.55, 3.181, 15.82], [8.92, 5.956, 17.167], [6.823, 6.306, 15.619], [4.249, 4.77, 14.685], [3.945, 1.544, 15.183], [1.875, 2.889, 18.336], [3.677, 3.553, 17.398], [10.462, 1.226, 17.354], [9.934, 9.754, 14.009], [7.856, 8.416, 18.226], [2.517, 1.712, 13.095], [0.184, 5.121, 13.224], [1.718, 10.371, 14.966], [5.549, 6.304, 14.305], [1.291, 9.898, 17.374], [5.458, 7.902, 17.555], [3.012, 8.618, 13.143], [0.813, 4.386, 17.807], [4.134, 10.278, 12.455]]}, "run_times": ["melt and quench of 2 cells with the learned potential PET-MAD, 64 runs (164 atoms): 1,965 to 5,488 s each on 4 vCPUs (AMD EPYC, Intel Xeon).", "r²SCAN relaxation, 127 runs (164 atoms): 103 to 983 s each on 16 vCPUs (AMD EPYC, Intel Xeon).", "HSE06 single point, 4 runs (164 atoms): 441 to 606 s each on 16 vCPUs (AMD EPYC)."]}